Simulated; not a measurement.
{"formula": "Fe7Ge3", "space_group": "C2/m", "property": "electric field gradients and quadrupole couplings", "method": {"name": "r²SCAN", "program": "dft", "known_error": "In our tests on 74 crystals, none a known magnet or with a U, 83 quadrupole couplings lay typically 10% from the measured ones, but small ones can be far off, and in four salts with nearly degenerate d orbitals Fe's Mössbauer splittings were mostly 1.6 to 3 times too large."}, "notes": ["The gradients are for atoms at rest. Vzz is the tensor's principal value of largest size. A coupling is the size of eQVzz/h, for the isotope's tabulated quadrupole moment Q (Stone, IAEA, INDC(NDS)-0833, 2021). A site's number counts its element's sites in the structure's order.", "The gradients are those of the magnetic state, whose order, uneven filling of the orbitals or slight distortion can give a site a gradient or an asymmetry that the structure's symmetry forbids. Where it makes a site's atoms differ, the largest is given. An NQR line leaves out the hyperfine field of that order, which would split it.", "The remaining notes are on the crystal's structure and ground state.", "r²SCAN puts the magnetic metals Cr, Fe and Co too low in energy beside many of their compounds, so one that has been made can seem unstable, most of all where that element is among its competing phases.", "r²SCAN can give a metal moments that are too large, or that the real one lacks, and can choose the wrong order."], "caution": "Some of these results are doubtful; see the notes after them.", "structure": {"cell": {"a": 13.385, "b": 3.663, "c": 5.261, "beta": 103.15}, "sites": [["Fe", "2a", 0, 0, 0], ["Fe", "4i", 0.1992, 0, 0.6162], ["Fe", "4i", 0.4031, 0, 0.69], ["Fe", "4i", 0.3974, 0, 0.1846], ["Ge", "2c", 0, 0, 0.5], ["Ge", "4i", 0.1944, 0, 0.1306]], "relaxed_in": "r²SCAN", "starting_structure": "a calculated one from the Alexandria database"}, "values": {"sites": {"Fe1": {"Vzz_1e21_V_per_m2": -5.44, "asymmetry": 0.29}, "Fe2": {"Vzz_1e21_V_per_m2": 2.95, "asymmetry": 0.76}, "Fe3": {"Vzz_1e21_V_per_m2": -4.48, "asymmetry": 0.07}, "Fe4": {"Vzz_1e21_V_per_m2": -4.92, "asymmetry": 0.48}, "Ge1": {"Vzz_1e21_V_per_m2": 1.95, "asymmetry": 0.35, "Vzz_axis": "at 90° to its shortest bond (to Fe)", "isotope": "73Ge", "quadrupole_coupling_size_MHz": 9.25, "highest_NQR_line_MHz": 1.53}, "Ge2": {"Vzz_1e21_V_per_m2": 5.03, "asymmetry": 0.54, "Vzz_axis": "at 88° to its shortest bond (to Fe)", "isotope": "73Ge", "quadrupole_coupling_size_MHz": 23.8, "highest_NQR_line_MHz": 3.88}}}, "ground_state": {"method": "r²SCAN", "program": "dft", "energy_above_hull_meV_per_atom": 61, "magnetic_order": "ferromagnetic"}, "notes_on_the_results": {"notes": ["By Löwdin's projections, Ge1's p orbital along the axis of Vzz holds 1.13 electrons, and the two across it 1.15 each on average; Ge2's p orbital along the axis of Vzz holds 1.03 electrons, and the two across it 1.14 each on average. These counts move charge from anions to cations, so they compare only between sites with like neighbours, and to about 0.03 electron. In our tests an imbalance of under 0.2 electron followed the gradient poorly.", "At Fe1, Fe2, Fe3 and Fe4, a coarser mesh of k-points may change the gradient by up to a quarter, or by 0.04 × 10²¹ V/m² where it is small.", "The remaining notes are on the crystal's structure and ground state.", "The crystal's relaxation moved far from the starting structure."]}, "run_times": {"this_property": ["r²SCAN single point with electric field gradients, 2 runs (10 atoms, spin-polarised): 1.8 min (1,600 k-points) and 4.8 min (3,600 k-points) on 16 vCPUs (AMD EPYC).", "r²SCAN single point (10 atoms, 756 k-points, spin-polarised): 72 s on 16 vCPUs (AMD EPYC).", "Together these used 2.1 vCPU-hours."]}}